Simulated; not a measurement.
{"formula": "LaMgNiZn2", "space_group": "Imm2", "property": "Bader charges", "method": {"name": "r²SCAN, with Bader's analysis of the density", "program": "our DFT code", "known_error": "In our tests on over 100 crystals, our DFT code's and VASP's mean charges of an element differed by 0.01 e in the median, and by about 0.3 e at most, in perchlorates, where our DFT code's match a calculation with all the electrons."}, "notes": ["Sites are numbered by element in the order of the structure's list, and are given only where an element's atoms differ by 0.05 e or more.", "A Bader charge is not an oxidation state: in a salt it's usually smaller, and in an alloy it also counts how the atoms share the space.", "Our own script averages the atoms' charges, and gives any maximum of the density on a bond between two like atoms of a non-metal or metalloid to those atoms.", "Electrons between the atoms, as in an electride, count as an atom's unless the density has a maximum there."], "structure": {"cell": {"a": 3.937, "b": 4.087, "c": 12.079}, "sites": [["La", "2a", 0, 0, 0], ["Mg", "2b", 0, 0.5, 0.2343], ["Ni", "2a", 0, 0, 0.5879], ["Zn", "2a", 0, 0, 0.382], ["Zn", "2b", 0, 0.5, 0.7277]], "relaxed_in": "r²SCAN", "starting_structure": "a calculated one from the Alexandria database"}, "values": {"mean_charges_e": {"La": 1.37, "Mg": 1.46, "Ni": -1.23, "Zn": -0.8}, "charges_of_unlike_sites_e": {"Zn1": -0.95, "Zn2": -0.65}, "mean_basin_volumes_Å3": {"La": 22.9, "Mg": 7.0, "Ni": 21.6, "Zn": 22.8}}, "ground_state": {"method": "r²SCAN", "program": "our DFT code", "energy_above_hull_meV_per_atom": 67, "magnetic_order": "none"}, "run_times": {"this_property": ["Our DFT code, r²SCAN single point with Bader charges (5 atoms, 972 k-points): 31 s on 4 vCPUs (AMD EPYC)."]}}